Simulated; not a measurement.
{"formula": "TlMnPuS3", "space_group": "P2_1/m", "property": "band gap", "method": {"name": "HSE06, without phonons or spin–orbit coupling", "program": "dft", "known_error": "We have no test on such magnets, and in our tests on four magnetic dioxides of actinides HSE06 missed the measured gap by 0.3 eV on average."}, "notes": ["Whether the gap is direct is judged in the zone of the magnetic cell, which is twice as large as the crystal's primitive cell and folds its bands.", "HSE06 can hold up moments and open a false gap in a compound that is really a metal, as many with one d electron or a mixed valence are.", "Spin–orbit coupling, which is left out, splits a partly filled f shell, and may change this gap markedly.", "The remaining notes are on the crystal's structure and ground state.", "A partly filled 5f shell has several states in r²SCAN, and a calculation can end in one that is up to 0.1 eV per atom above the lowest, with another gap and another ranking of the magnetic orders.", "r²SCAN puts the filled 5f levels of plutonium too high and the empty ones too low, so the real gap may be much wider than r²SCAN's.", "r²SCAN+rVV10 can choose the wrong magnetic order, or give one to a crystal that really has none."], "caution": "The crystal's structure or ground state is in some doubt; see the notes after the results.", "structure": {"cell": {"a": 8.648, "b": 4.106, "c": 9.176, "beta": 103.83}, "sites": [["Tl", "2e", 0.1971, 0.25, 0.2166], ["Mn", "2e", 0.0778, 0.25, 0.6012], ["Pu", "2e", 0.6678, 0.25, 0.1487], ["S", "2e", 0.1185, 0.25, 0.8649], ["S", "2e", 0.5468, 0.25, 0.8429], ["S", "2e", 0.8074, 0.25, 0.466]], "relaxed_in": "r²SCAN+rVV10", "starting_structure": "a calculated one from the Alexandria database"}, "values": {"band_gap_eV": 2.13, "gap_type": "indirect", "least_direct_gap_eV": 2.39, "band_gap_with_spin_orbit_eV": null}, "ground_state": {"method": "r²SCAN+rVV10", "program": "dft", "energy_above_hull_meV_per_atom": 41, "band_gap_eV": 0.59, "band_gap_with_spin_orbit_eV": 0.56, "magnetic_order": "antiferromagnetic"}, "notes_on_the_results": {"notes": ["HSE06 with spin–orbit coupling isn't set up here for magnets. The change that the coupling makes in r²SCAN+rVV10 would leave a gap of 2.11 eV, but what it does to this partly filled shell there needn't hold in HSE06.", "The remaining notes are on the crystal's structure and ground state.", "The ground state's moments on plutonium are the spins alone, without the orbital moments that spin–orbit coupling brings. The real moments on plutonium, and their order, may be quite different, or they may vanish."]}, "run_times": {"this_property": ["HSE06 single point with band energies (24 atoms, 15 k-points, bands at 11 k-points, spin-polarised): 22 min on 16 vCPUs (AMD EPYC).", "HSE06 single point with band energies (24 atoms, 15 k-points, bands at 11 k-points, spin-polarised): 17 min on 32 vCPUs (Intel Xeon).", "PBEsol+U single point, 2 runs (24 atoms, 6 k-points, spin-polarised): 44 to 90 s each on 4 vCPUs (Intel Xeon).", "PBEsol+U search for the lowest filling of the orbitals (24 atoms, 6 k-points, spin-polarised, light settings): 3.5 min on 4 vCPUs (Intel Xeon).", "Together these used 15 vCPU-hours."]}}